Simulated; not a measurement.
{"formula": "Ni6ZnP", "space_group": "R-3m", "property": "Bader charges", "method": {"name": "r²SCAN, with Bader's analysis of the density", "program": "our DFT code", "known_error": "In our tests on over 100 crystals, our DFT code's and VASP's mean charges of an element differed by 0.01 e in the median, and by about 0.3 e at most, in perchlorates, where our DFT code's match a calculation with all the electrons."}, "notes": ["Sites are numbered by element in the order of the structure's list, and are given only where an element's atoms differ by 0.05 e or more.", "A Bader charge is not an oxidation state: in a salt it's usually smaller, and in an alloy it also counts how the atoms share the space.", "Our own script averages the atoms' charges, and gives any maximum of the density on a bond between two like atoms of a non-metal or metalloid to those atoms.", "Electrons between the atoms, as in an electride, count as an atom's unless the density has a maximum there."], "caution": "The crystal's structure or ground state is in some doubt; see the notes after the results.", "values": {"mean_charges_e": {"Ni": -0.01, "Zn": 0.34, "P": -0.31}, "charges_of_unlike_sites_e": {"Ni1": 0.08, "Ni2": -0.02, "Ni3": -0.08}, "mean_basin_volumes_Å3": {"Ni": 10.5, "Zn": 10.7, "P": 12.4}}, "structure": {"cell": {"a": 3.937, "c": 19.266}, "sites": [["Ni", "6c", 0, 0, 0.1326], ["Ni", "6c", 0, 0, 0.261], ["Ni", "6c", 0, 0, 0.3887], ["Zn", "3a", 0, 0, 0], ["P", "3b", 0, 0, 0.5]], "relaxed_in": "r²SCAN", "starting_structure": "a calculated one from the Alexandria database"}, "ground_state": {"method": "r²SCAN", "program": "our DFT code", "energy_above_hull_meV_per_atom": 95, "magnetic_order": "antiferromagnetic", "kind_of_order_is_decided_in_this_method": false}, "notes_on_the_results": {"notes": ["The remaining notes are on the crystal's structure and ground state.", "The magnetic order is undecided, since the lowest states are too close to rank with confidence. Only some starts reach its moments, and DFT often gives such a metal moments that the real one lacks, so this one's may not be real."]}, "run_times": {"this_property": ["Our DFT code, r²SCAN single point with Bader charges (8 atoms, 1,323 k-points, spin-polarised): 67 s on 16 vCPUs (Intel Xeon)."]}}